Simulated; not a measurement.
{"formula": "LaRh4Ga6", "space_group": "P-6m2", "property": "electric field gradients and quadrupole couplings", "method": {"name": "r²SCAN", "program": "dft", "known_error": "In our tests on 74 crystals, 83 quadrupole couplings of various elements lay typically 10% from the measured ones, and within 25% four times in five, though small ones can be far off."}, "notes": ["The gradients are for atoms at rest. Vzz is the tensor's principal value of largest size. A coupling is the size of eQVzz/h, for the isotope's tabulated quadrupole moment Q (Stone, IAEA, INDC(NDS)-0833, 2021). A site's number counts its element's sites in the structure's order."], "caution": "Some of these results are doubtful; see the notes after them.", "structure": {"cell": {"a": 7.281, "c": 3.97}, "sites": [["La", "1a", 0, 0, 0], ["Rh", "1c", "1/3", "2/3", 0], ["Rh", "3k", 0.7949, 0.2051, 0.5], ["Ga", "3j", 0.5342, 0.4658, 0], ["Ga", "3k", 0.1984, 0.8016, 0.5]], "relaxed_in": "r²SCAN", "starting_structure": "a calculated one from the Alexandria database"}, "values": {"sites": {"La": {"Vzz_1e21_V_per_m2": -10.5, "asymmetry": 0.0, "isotope": "139La", "quadrupole_coupling_size_MHz": 52.5, "highest_NQR_line_MHz": 11.3}, "Rh1": {"Vzz_1e21_V_per_m2": -1.1, "asymmetry": 0.0}, "Rh2": {"Vzz_1e21_V_per_m2": -4.54, "asymmetry": 0.75}, "Ga1": {"Vzz_1e21_V_per_m2": -3.14, "asymmetry": 0.11, "Vzz_axis": "along c", "isotope": "69Ga", "quadrupole_coupling_size_MHz": 13.0, "highest_NQR_line_MHz": 6.51}, "Ga2": {"Vzz_1e21_V_per_m2": 2.96, "asymmetry": 0.26, "Vzz_axis": "along c", "isotope": "69Ga", "quadrupole_coupling_size_MHz": 12.2, "highest_NQR_line_MHz": 6.19}}}, "ground_state": {"method": "r²SCAN", "program": "dft", "energy_above_hull_meV_per_atom": 84, "magnetic_order": "none"}, "notes_on_the_results": {"notes": ["By Löwdin's projections, Ga1's p orbital along the axis of Vzz holds 0.71 electrons, and the two across it 0.67 each on average; Ga2's p orbital along the axis of Vzz holds 0.66 electrons, and the two across it 0.69 each on average. These counts move charge from anions to cations, so they compare only between sites with like neighbours, and to about 0.03 electron. In our tests an imbalance of under 0.2 electron followed the gradient poorly.", "At La, Rh1 and Rh2, a coarser mesh of k-points may change the gradient by up to a quarter, or by 0.04 × 10²¹ V/m² where it is small."]}, "run_times": {"this_property": ["r²SCAN single point with electric field gradients (11 atoms, 1,296 k-points): 13 s on 16 vCPUs (AMD EPYC).", "r²SCAN single point with electric field gradients (11 atoms, 637 k-points): 36 s on 4 vCPUs (AMD EPYC).", "r²SCAN single point (11 atoms, 637 k-points): 45 s on 4 vCPUs (AMD EPYC).", "Together these used 8.9 vCPU-minutes."]}}